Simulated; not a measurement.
{"formula": "SrMg2Ga2N4", "space_group": "Cm", "property": "surface energy and band edges", "of": {"face": "(0 0 1)", "terminations": ["Ga, with N at 0.09 Å beneath it as cut", "Sr, with N at 0.84 Å beneath it as cut"]}, "method": {"name": "r²SCAN on a slab", "program": "dft"}, "notes": ["The cut breaks 20.4 Sr–N (2.79 to 3.00 Å), 5.1 Ga–N (1.97 Å) and 5.1 Mg–N (2.27 Å) bonds per nm², for the two new faces together.", "The slab's two sides differ, so its energy and stress are their means, and any pair of numbers is in the order of the terminations.", "The slab is bare and stoichiometric. A learned potential (PET-OMat) chose its cut.", "The remaining notes are on the crystal's structure and ground state.", "The gap in r²SCAN is typically 20 to 30% too narrow, by our tests."], "caution": "Some of these results are doubtful; see the notes after them.", "values": {"mean_surface_energy_J_per_m2": null, "ionisation_energy_eV": null, "electron_affinity_eV": null}, "structure": {"cell": {"a": 11.745, "b": 3.339, "c": 8.31, "beta": 134.86}, "sites": [["Sr", "2a", 0, 0, 0], ["Mg", "2a", 0.1823, 0, 0.5488], ["Mg", "2a", 0.6424, 0, 0.8178], ["Ga", "2a", 0.3727, 0, 0.1779], ["Ga", "2a", 0.8181, 0, 0.4563], ["N", "2a", 0.2605, 0, 0.8577], ["N", "2a", 0.4048, 0, 0.6373], ["N", "2a", 0.5976, 0, 0.3474], ["N", "2a", 0.785, 0, 0.1925]], "relaxed_in": "r²SCAN", "starting_structure": "a calculated one from the Materials Project", "slab": {"atoms": 36, "thickness_A": 23.6, "surface_cell": {"a": 3.34, "b": 6.11, "gamma": 105.9}}}, "ground_state": {"method": "r²SCAN", "program": "dft", "energy_above_hull_meV_per_atom": 0, "magnetic_order": "none"}, "notes_on_the_results": {"notes": ["As cut, the slab has an electric field inside, from a polar cut or from charge that passes between its sides, and it wasn't relaxed. Another termination of this face needn't have one. Such a field tilts a slab's levels, and makes its energy depend on its thickness. So its figures are unreliable, and none is given as a value."], "on_the_method": {"known_error": "None applies, since it gives no value."}}, "run_times": {"this_property": ["The learned potential PET-OMat, first guess at the structure, which DFT may not use (9 atoms): 11 s on 4 vCPUs (AMD EPYC).", "The learned potential PET-OMat, screening and relaxations of candidate slabs, 5 runs (at most 128 atoms): from 41 s (1 face) to 6.5 min (15 faces) on 16 vCPUs, summing to 10 min.", "r²SCAN single point, 27 runs: from 17 s (18 atoms, 180 k-points) to 5.5 min (90 atoms, 63 k-points, cell with vacuum) on 16 vCPUs, summing to 36 min.", "r²SCAN single point, 7 runs: from 9 s (9 atoms, 108 k-points) to 21 s (18 atoms, 60 k-points) on 4 vCPUs (AMD EPYC), summing to 1.9 min.", "r²SCAN relaxation in a fixed cell, 4 runs (cell with vacuum): from 26 s (54 atoms, 6 k-points, 5 steps) to 83 s (90 atoms, 12 k-points, 6 steps) on 16 vCPUs (AMD EPYC), summing to 3.0 min.", "r²SCAN single point (9 atoms, 135 k-points): 9 s on 4 vCPUs (Intel Xeon).", "r²SCAN single point (18 atoms, 972 k-points): 74 s on 16 vCPUs (AMD EPYC).", "r²SCAN single point with band energies, 2 runs (90 atoms, bands at 20 k-points, cell with vacuum): 2.3 min (9 k-points) and 2.7 min (20 k-points) on 16 vCPUs (AMD EPYC).", "r²SCAN single point with band energies, 2 runs (9 atoms, bands at 1 k-point): 8 s (81 k-points) and 8 s (72 k-points) on 4 vCPUs (AMD EPYC).", "HSE06 single point with band energies (9 atoms, 81 k-points, bands at 1 k-point): 14 s on 16 vCPUs (AMD EPYC).", "HSE06 single point, 2 runs (cell with vacuum): 94 s (63 atoms, 4 k-points) and 2.6 min (54 atoms, 6 k-points) on 16 vCPUs (AMD EPYC).", "Together these used 16 vCPU-hours.", "These runs were for 8 cuts of its faces together."]}}